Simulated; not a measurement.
{"series": "dissociative adsorption, as the crystal changes (reaction: SiH₂Cl₂(g) → SiHCl₂* + H*; face: (001)-2×1; cover of the other sites: none; site: the two atoms of one dimer)", "what_changes": "the crystal", "about": "These values are gathered from the members' own records, and the series may have further members that aren't given here. A pair of members is compared in the methods that have both. The methods disagree on it if two put it in opposite orders, each by more than any stated margin, and it's otherwise too close to tell if one is within that margin. Signs are counted likewise. A percentage is null where the mean size is within the margin. Agreement between methods doesn't show that they're right.", "quantities": [{"quantity": "the barrier from the lowest earlier minimum on the surface to the saddle, in eV", "methods_and_checks": ["Plane-wave PAW DFT on slabs in the DFT code, with no zero-point terms. A learned potential proposed the structures, r²SCAN+rVV10 converged them, and any other method is a single point on those. This sort of step missed our check against measurements. Against 3 measured activation energies of hydrides' and HCl's sticking on Si(001) and Ge(001), with zero-point terms added and the lowest of our mechanisms for each, r²SCAN+rVV10 was off by 0.33 eV on average (98% of their mean size), and too low in each. On the same structures the error was 0.26 eV (77%) in HSE06-D3(BJ), 0.21 eV (62%) in rev-vdW-DF2, 0.19 eV (57%) in RPBE. An apparent activation energy of sticking is only a rough measure of the saddle's energy from the gas. RPBE has no dispersion term, so can put a state that dispersion binds, as it does a large adsorbed molecule, far too high. The methods' agreement is therefore also counted without it."], "members": [{"member": "Ge, at the two atoms of one dimer (bare Ge and bare Ge)", "r²SCAN+rVV10": 0.49, "HSE06-D3(BJ)": 0.58, "rev-vdW-DF2": 0.61, "RPBE": 0.58}, {"member": "Si, at the two atoms of one dimer (bare Si and bare Si)", "note": "Its own record lists a doubt.", "r²SCAN+rVV10": 0.24, "HSE06-D3(BJ)": 0.3, "rev-vdW-DF2": 0.32, "RPBE": 0.08}, {"member": "Si₀.₂₅Ge₀.₇₅, at the two atoms of one dimer (bare Si and bare Si)", "note": "Its own record lists a doubt.", "r²SCAN+rVV10": 0.18, "HSE06-D3(BJ)": 0.22, "rev-vdW-DF2": 0.23, "RPBE": 0.09}, {"member": "Si₀.₅Ge₀.₅, at the two atoms of one dimer (bare Si and bare Si)", "note": "Its own record lists a doubt.", "r²SCAN+rVV10": 0.18, "HSE06-D3(BJ)": 0.17, "rev-vdW-DF2": 0.25, "RPBE": 0.28}, {"member": "Si₀.₇₅Ge₀.₂₅, at the two atoms of one dimer (bare Si and bare Si)", "note": "Its own record lists a doubt.", "r²SCAN+rVV10": 0.2, "HSE06-D3(BJ)": 0.24, "rev-vdW-DF2": 0.29, "RPBE": 0.17}], "agreement": {"margin": 0.03, "all methods but RPBE": {"on_each_member's_sign": {"agree": 5, "disagree": 0}, "on_each_pair's_order": {"agree": 6, "disagree": 0, "too_close_to_tell": 4}}, "all methods": {"on_each_member's_sign": {"agree": 5, "disagree": 0}, "on_each_pair's_order": {"agree": 4, "disagree": 4, "too_close_to_tell": 2}}, "HSE06-D3(BJ) against r²SCAN+rVV10": {"on_each_member's_sign": {"agree": 5, "disagree": 0}, "on_each_pair's_order": {"agree": 7, "disagree": 0, "too_close_to_tell": 3}, "mean_difference": 0.044, "mean_absolute_difference_as_percent_of_the_mean_size": 18.6, "mean_absolute_difference_in_changes_between_members_as_percent_of_their_mean_size": 32.4}, "rev-vdW-DF2 against r²SCAN+rVV10": {"on_each_member's_sign": {"agree": 5, "disagree": 0}, "on_each_pair's_order": {"agree": 6, "disagree": 0, "too_close_to_tell": 4}, "mean_difference": 0.082, "mean_absolute_difference_as_percent_of_the_mean_size": 31.8, "mean_absolute_difference_in_changes_between_members_as_percent_of_their_mean_size": 23.5}, "RPBE against r²SCAN+rVV10": {"on_each_member's_sign": {"agree": 5, "disagree": 0}, "on_each_pair's_order": {"agree": 4, "disagree": 2, "too_close_to_tell": 4}, "mean_difference": -0.018, "mean_absolute_difference_as_percent_of_the_mean_size": 36.4, "mean_absolute_difference_in_changes_between_members_as_percent_of_their_mean_size": 102.9}}}, {"quantity": "the largest rise on the whole way from the reactants to the products, any desorption included, in eV", "methods_and_checks": ["Plane-wave PAW DFT on slabs in the DFT code, with no zero-point terms. A learned potential proposed the structures, r²SCAN+rVV10 converged them, and any other method is a single point on those. This sort of step missed our check against measurements. Against 3 measured activation energies of hydrides' and HCl's sticking on Si(001) and Ge(001), with zero-point terms added and the lowest of our mechanisms for each, r²SCAN+rVV10 was off by 0.33 eV on average (98% of their mean size), and too low in each. On the same structures the error was 0.26 eV (77%) in HSE06-D3(BJ), 0.21 eV (62%) in rev-vdW-DF2, 0.19 eV (57%) in RPBE. An apparent activation energy of sticking is only a rough measure of the saddle's energy from the gas. RPBE has no dispersion term, so can put a state that dispersion binds, as it does a large adsorbed molecule, far too high. The methods' agreement is therefore also counted without it."], "members": [{"member": "Ge, at the two atoms of one dimer (bare Ge and bare Ge)", "r²SCAN+rVV10": 0.49, "HSE06-D3(BJ)": 0.58, "rev-vdW-DF2": 0.61, "RPBE": 0.73}, {"member": "Si, at the two atoms of one dimer (bare Si and bare Si)", "note": "Its own record lists a doubt.", "r²SCAN+rVV10": 0.24, "HSE06-D3(BJ)": 0.3, "rev-vdW-DF2": 0.32, "RPBE": 0.35}, {"member": "Si₀.₂₅Ge₀.₇₅, at the two atoms of one dimer (bare Si and bare Si)", "note": "Its own record lists a doubt.", "r²SCAN+rVV10": 0.18, "HSE06-D3(BJ)": 0.22, "rev-vdW-DF2": 0.23, "RPBE": 0.39}, {"member": "Si₀.₅Ge₀.₅, at the two atoms of one dimer (bare Si and bare Si)", "note": "Its own record lists a doubt.", "r²SCAN+rVV10": 0.18, "HSE06-D3(BJ)": 0.17, "rev-vdW-DF2": 0.25, "RPBE": 0.4}, {"member": "Si₀.₇₅Ge₀.₂₅, at the two atoms of one dimer (bare Si and bare Si)", "note": "Its own record lists a doubt.", "r²SCAN+rVV10": 0.2, "HSE06-D3(BJ)": 0.24, "rev-vdW-DF2": 0.29, "RPBE": 0.38}], "agreement": {"margin": 0.03, "all methods but RPBE": {"on_each_member's_sign": {"agree": 5, "disagree": 0}, "on_each_pair's_order": {"agree": 6, "disagree": 0, "too_close_to_tell": 4}}, "all methods": {"on_each_member's_sign": {"agree": 5, "disagree": 0}, "on_each_pair's_order": {"agree": 4, "disagree": 2, "too_close_to_tell": 4}}, "HSE06-D3(BJ) against r²SCAN+rVV10": {"on_each_member's_sign": {"agree": 5, "disagree": 0}, "on_each_pair's_order": {"agree": 7, "disagree": 0, "too_close_to_tell": 3}, "mean_difference": 0.044, "mean_absolute_difference_as_percent_of_the_mean_size": 18.6, "mean_absolute_difference_in_changes_between_members_as_percent_of_their_mean_size": 32.4}, "rev-vdW-DF2 against r²SCAN+rVV10": {"on_each_member's_sign": {"agree": 5, "disagree": 0}, "on_each_pair's_order": {"agree": 6, "disagree": 0, "too_close_to_tell": 4}, "mean_difference": 0.082, "mean_absolute_difference_as_percent_of_the_mean_size": 31.8, "mean_absolute_difference_in_changes_between_members_as_percent_of_their_mean_size": 23.5}, "RPBE against r²SCAN+rVV10": {"on_each_member's_sign": {"agree": 5, "disagree": 0}, "on_each_pair's_order": {"agree": 4, "disagree": 2, "too_close_to_tell": 4}, "mean_difference": 0.192, "mean_absolute_difference_as_percent_of_the_mean_size": 74.4, "mean_absolute_difference_in_changes_between_members_as_percent_of_their_mean_size": 44.1}}}, {"quantity": "the saddle's energy from the gas, in eV", "methods_and_checks": ["Plane-wave PAW DFT on slabs in the DFT code, with no zero-point terms. A learned potential proposed the structures, r²SCAN+rVV10 converged them, and any other method is a single point on those. This sort of step missed our check against measurements. Against 3 measured activation energies of hydrides' and HCl's sticking on Si(001) and Ge(001), with zero-point terms added and the lowest of our mechanisms for each, r²SCAN+rVV10 was off by 0.33 eV on average (98% of their mean size), and too low in each. On the same structures the error was 0.26 eV (77%) in HSE06-D3(BJ), 0.21 eV (62%) in rev-vdW-DF2, 0.19 eV (57%) in RPBE. An apparent activation energy of sticking is only a rough measure of the saddle's energy from the gas. RPBE has no dispersion term, so can put a state that dispersion binds, as it does a large adsorbed molecule, far too high. The methods' agreement is therefore also counted without it."], "members": [{"member": "Ge, at the two atoms of one dimer (bare Ge and bare Ge)", "r²SCAN+rVV10": 0.05, "HSE06-D3(BJ)": -0.01, "rev-vdW-DF2": 0.21, "RPBE": 0.73}, {"member": "Si, at the two atoms of one dimer (bare Si and bare Si)", "note": "Its own record lists a doubt.", "r²SCAN+rVV10": -0.25, "HSE06-D3(BJ)": -0.39, "rev-vdW-DF2": -0.17, "RPBE": 0.35}, {"member": "Si₀.₂₅Ge₀.₇₅, at the two atoms of one dimer (bare Si and bare Si)", "note": "Its own record lists a doubt.", "r²SCAN+rVV10": -0.22, "HSE06-D3(BJ)": -0.35, "rev-vdW-DF2": -0.12, "RPBE": 0.39}, {"member": "Si₀.₅Ge₀.₅, at the two atoms of one dimer (bare Si and bare Si)", "note": "Its own record lists a doubt.", "r²SCAN+rVV10": -0.22, "HSE06-D3(BJ)": -0.36, "rev-vdW-DF2": -0.12, "RPBE": 0.4}, {"member": "Si₀.₇₅Ge₀.₂₅, at the two atoms of one dimer (bare Si and bare Si)", "note": "Its own record lists a doubt.", "r²SCAN+rVV10": -0.24, "HSE06-D3(BJ)": -0.37, "rev-vdW-DF2": -0.15, "RPBE": 0.38}], "agreement": {"margin": 0.03, "all methods but RPBE": {"on_each_member's_sign": {"agree": 4, "disagree": 0, "too_close_to_tell": 1}, "on_each_pair's_order": {"agree": 4, "disagree": 0, "too_close_to_tell": 6}}, "all methods": {"on_each_member's_sign": {"agree": 0, "disagree": 4, "too_close_to_tell": 1}, "on_each_pair's_order": {"agree": 4, "disagree": 0, "too_close_to_tell": 6}}, "HSE06-D3(BJ) against r²SCAN+rVV10": {"on_each_member's_sign": {"agree": 4, "disagree": 0, "too_close_to_tell": 1}, "on_each_pair's_order": {"agree": 4, "disagree": 0, "too_close_to_tell": 6}, "mean_difference": -0.12, "mean_absolute_difference_as_percent_of_the_mean_size": 61.2, "mean_absolute_difference_in_changes_between_members_as_percent_of_their_mean_size": 27.4}, "rev-vdW-DF2 against r²SCAN+rVV10": {"on_each_member's_sign": {"agree": 5, "disagree": 0}, "on_each_pair's_order": {"agree": 4, "disagree": 0, "too_close_to_tell": 6}, "mean_difference": 0.106, "mean_absolute_difference_as_percent_of_the_mean_size": 54.1, "mean_absolute_difference_in_changes_between_members_as_percent_of_their_mean_size": 27.4}, "RPBE against r²SCAN+rVV10": {"on_each_member's_sign": {"agree": 1, "disagree": 4}, "on_each_pair's_order": {"agree": 4, "disagree": 0, "too_close_to_tell": 6}, "mean_difference": 0.626, "mean_absolute_difference_as_percent_of_the_mean_size": 319.4, "mean_absolute_difference_in_changes_between_members_as_percent_of_their_mean_size": 27.4}}}, {"quantity": "the adsorption energy, in eV", "methods_and_checks": ["Plane-wave PAW DFT on slabs in the DFT code, with no zero-point terms. A learned potential proposed the structures, r²SCAN+rVV10 converged them, and any other method is a single point on those. This sort of step missed our check against measurements. Against 3 measured activation energies of hydrides' and HCl's sticking on Si(001) and Ge(001), with zero-point terms added and the lowest of our mechanisms for each, r²SCAN+rVV10 was off by 0.33 eV on average (98% of their mean size), and too low in each. On the same structures the error was 0.26 eV (77%) in HSE06-D3(BJ), 0.21 eV (62%) in rev-vdW-DF2, 0.19 eV (57%) in RPBE. An apparent activation energy of sticking is only a rough measure of the saddle's energy from the gas. RPBE has no dispersion term, so can put a state that dispersion binds, as it does a large adsorbed molecule, far too high. The methods' agreement is therefore also counted without it."], "members": [{"member": "Ge, at the two atoms of one dimer (bare Ge and bare Ge)", "r²SCAN+rVV10": -0.44, "HSE06-D3(BJ)": -0.59, "rev-vdW-DF2": -0.4, "RPBE": 0.15}, {"member": "Si, at the two atoms of one dimer (bare Si and bare Si)", "note": "Its own record lists a doubt.", "r²SCAN+rVV10": -0.49, "HSE06-D3(BJ)": -0.68, "rev-vdW-DF2": -0.49, "RPBE": 0.27}, {"member": "Si₀.₂₅Ge₀.₇₅, at the two atoms of one dimer (bare Si and bare Si)", "note": "Its own record lists a doubt.", "r²SCAN+rVV10": -0.4, "HSE06-D3(BJ)": -0.58, "rev-vdW-DF2": -0.35, "RPBE": 0.3}, {"member": "Si₀.₅Ge₀.₅, at the two atoms of one dimer (bare Si and bare Si)", "note": "Its own record lists a doubt.", "r²SCAN+rVV10": -0.4, "HSE06-D3(BJ)": -0.53, "rev-vdW-DF2": -0.37, "RPBE": 0.12}, {"member": "Si₀.₇₅Ge₀.₂₅, at the two atoms of one dimer (bare Si and bare Si)", "note": "Its own record lists a doubt.", "r²SCAN+rVV10": -0.44, "HSE06-D3(BJ)": -0.61, "rev-vdW-DF2": -0.44, "RPBE": 0.2}], "agreement": {"margin": 0.03, "all methods but RPBE": {"on_each_member's_sign": {"agree": 5, "disagree": 0}, "on_each_pair's_order": {"agree": 5, "disagree": 0, "too_close_to_tell": 5}}, "all methods": {"on_each_member's_sign": {"agree": 0, "disagree": 5}, "on_each_pair's_order": {"agree": 0, "disagree": 6, "too_close_to_tell": 4}}, "HSE06-D3(BJ) against r²SCAN+rVV10": {"on_each_member's_sign": {"agree": 5, "disagree": 0}, "on_each_pair's_order": {"agree": 6, "disagree": 0, "too_close_to_tell": 4}, "mean_difference": -0.164, "mean_absolute_difference_as_percent_of_the_mean_size": 37.8, "mean_absolute_difference_in_changes_between_members_as_percent_of_their_mean_size": 68.2}, "rev-vdW-DF2 against r²SCAN+rVV10": {"on_each_member's_sign": {"agree": 5, "disagree": 0}, "on_each_pair's_order": {"agree": 7, "disagree": 0, "too_close_to_tell": 3}, "mean_difference": 0.024, "mean_absolute_difference_as_percent_of_the_mean_size": 5.5, "mean_absolute_difference_in_changes_between_members_as_percent_of_their_mean_size": 63.6}, "RPBE against r²SCAN+rVV10": {"on_each_member's_sign": {"agree": 0, "disagree": 5}, "on_each_pair's_order": {"agree": 2, "disagree": 4, "too_close_to_tell": 4}, "mean_difference": 0.642, "mean_absolute_difference_as_percent_of_the_mean_size": 147.9, "mean_absolute_difference_in_changes_between_members_as_percent_of_their_mean_size": 268.2}}}, {"quantity": "the reaction energy, in eV", "methods_and_checks": ["Plane-wave PAW DFT on slabs in the DFT code, with no zero-point terms. A learned potential proposed the structures, r²SCAN+rVV10 converged them, and any other method is a single point on those. This sort of step missed our check against measurements. Against 3 measured activation energies of hydrides' and HCl's sticking on Si(001) and Ge(001), with zero-point terms added and the lowest of our mechanisms for each, r²SCAN+rVV10 was off by 0.33 eV on average (98% of their mean size), and too low in each. On the same structures the error was 0.26 eV (77%) in HSE06-D3(BJ), 0.21 eV (62%) in rev-vdW-DF2, 0.19 eV (57%) in RPBE. An apparent activation energy of sticking is only a rough measure of the saddle's energy from the gas. RPBE has no dispersion term, so can put a state that dispersion binds, as it does a large adsorbed molecule, far too high. The methods' agreement is therefore also counted without it."], "members": [{"member": "Ge, at the two atoms of one dimer (bare Ge and bare Ge)", "note": "In RPBE another of its products lies lower.", "r²SCAN+rVV10": -1.76, "HSE06-D3(BJ)": -1.89, "rev-vdW-DF2": -1.39, "RPBE": -0.77}, {"member": "Si, at the two atoms of one dimer (bare Si and bare Si)", "note": "Its own record lists a doubt. In RPBE another of its products lies lower.", "r²SCAN+rVV10": -2.47, "HSE06-D3(BJ)": -2.61, "rev-vdW-DF2": -2.27, "RPBE": -1.6}, {"member": "Si₀.₂₅Ge₀.₇₅, at the two atoms of one dimer (bare Si and bare Si)", "note": "Its own record lists a doubt.", "r²SCAN+rVV10": -2.49, "HSE06-D3(BJ)": -2.59, "rev-vdW-DF2": -2.24, "RPBE": -1.6}, {"member": "Si₀.₅Ge₀.₅, at the two atoms of one dimer (bare Si and bare Si)", "note": "Its own record lists a doubt. In RPBE another of its products lies lower.", "r²SCAN+rVV10": -2.43, "HSE06-D3(BJ)": -2.56, "rev-vdW-DF2": -2.17, "RPBE": -1.5}, {"member": "Si₀.₇₅Ge₀.₂₅, at the two atoms of one dimer (bare Si and bare Si)", "note": "Its own record lists a doubt. In RPBE another of its products lies lower.", "r²SCAN+rVV10": -2.43, "HSE06-D3(BJ)": -2.56, "rev-vdW-DF2": -2.21, "RPBE": -1.55}], "agreement": {"margin": 0.03, "all methods but RPBE": {"on_each_member's_sign": {"agree": 5, "disagree": 0}, "on_each_pair's_order": {"agree": 6, "disagree": 0, "too_close_to_tell": 4}}, "all methods": {"on_each_member's_sign": {"agree": 5, "disagree": 0}, "on_each_pair's_order": {"agree": 6, "disagree": 0, "too_close_to_tell": 4}}, "HSE06-D3(BJ) against r²SCAN+rVV10": {"on_each_member's_sign": {"agree": 5, "disagree": 0}, "on_each_pair's_order": {"agree": 6, "disagree": 0, "too_close_to_tell": 4}, "mean_difference": -0.126, "mean_absolute_difference_as_percent_of_the_mean_size": 5.4, "mean_absolute_difference_in_changes_between_members_as_percent_of_their_mean_size": 5.3}, "rev-vdW-DF2 against r²SCAN+rVV10": {"on_each_member's_sign": {"agree": 5, "disagree": 0}, "on_each_pair's_order": {"agree": 7, "disagree": 0, "too_close_to_tell": 3}, "mean_difference": 0.26, "mean_absolute_difference_as_percent_of_the_mean_size": 11.2, "mean_absolute_difference_in_changes_between_members_as_percent_of_their_mean_size": 25.3}, "RPBE against r²SCAN+rVV10": {"on_each_member's_sign": {"agree": 5, "disagree": 0}, "on_each_pair's_order": {"agree": 8, "disagree": 0, "too_close_to_tell": 2}, "mean_difference": 0.912, "mean_absolute_difference_as_percent_of_the_mean_size": 39.4, "mean_absolute_difference_in_changes_between_members_as_percent_of_their_mean_size": 19.3}}}]}